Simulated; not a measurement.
{"film": "Al3Sc", "face": "Al₃Sc(111)", "precursor": "ScCp3", "co_reactants": ["Al(CH3)2Cl", "H2"], "abbreviations": {"CpH": "cyclopentadiene, C5H6", "Cp": "cyclopentadienyl, C5H5"}, "about": "A calculated cycle of thermal atomic layer deposition (ALD), in growth on one face of the film itself, so it says nothing of nucleation on another material. Its values are calculated, and use a measurement only where they say so. The precursor and the process may never have been tried, and volatility wasn't calculated. * marks an adsorbed species, (g) a gas and (s) a solid. Formulas show which atoms are joined, and no multiple bonds.", "caveat": "In rev-vdW-DF2's tests of this slab with Cl, CO and an adatom, a finer k-mesh than the energies' moved an energy of adsorption by up to 0.03 eV (2.3%), a wider cell (where the site was the same) by 0.04 eV (2.8%), and more held layers by 0.11 eV (7.6%), where the percentages are of those energies' mean size.", "series": ["Thermal ALD on Al₃Sc(111) with Al(CH3)2Cl and then H2, in which the metal's precursor changes", "Thermal ALD on Al₃Sc(111) from ScCp3, in which the co-reactant changes", "Thermal ALD from ScCp3 and Al(CH3)2Cl and then H2, in which the film or its face changes"], "conditions": "ScCp3 at 10 Pa for 2 s, then Al(CH3)2Cl at 100 Pa for 10 s, then H2 at 100 Pa for 10 s, each followed by 5 s in vacuum. Single Al(CH3)2Cl units are in equilibrium with larger molecules, which are taken to land as such units with no barrier.", "method": {"slab": "The slab was cut from the crystal at rev-vdW-DF2's lattice (a = 4.094 Å), and is 7.3 Å thick, with its lowest 50% of atoms held and Al and Sc outermost. In rev-vdW-DF2 it had the lowest surface energy of 9 endings of 5 low-index faces that aren't polar, each in its smallest cell, at chemical potentials midway between those of the film's equilibria with its two neighbouring solids.", "dft": "Plane-wave PAW DFT in our DFT code. Each adsorbed fragment and each step was calculated alone on a slab about 11 to 14 Å wide. Learned potentials proposed poses and paths, and rev-vdW-DF2 gave the structures and the adsorbates' harmonic vibrations. r²SCAN+rVV10, optB88-vdW and RPBE are single points on those. optB88-vdW is close kin to rev-vdW-DF2, so their agreement shows little. RPBE has no dispersion, and can leave a molecule unbound on those structures, which acts as a false barrier to its landing, so its kinetics means little for bulky precursors.", "network": "The steps were listed by rule: the loss of each ligand, the scissions of small fragments, chosen transfers of H and of ligands, and the ways to volatile products. A step outside that list may be faster. A metal complex or silane that any of our cycles doses is taken only in the pose in which it lands, even where a step makes it on the face. Some have a form that is lower by 0.2 to about 2 eV, so such a step can be far too slow. A larger ligand breaks down only by the one or two routes that a rough search with the learned potential PET-MAD found easiest, and takes H in one order. That choice matters: for one Ru precursor, adding other cycles' carbon fragments cut the growth 7 to 600 times, and the precursor's own deposition thousands of times. The co-reactant by itself runs on all this cycle's steps, which depend on the precursor's ligands, so its own deposit, and whether growth counts as self-limited, can differ greatly between cycles on one face.", "rates": "Harmonic transition-state theory, on the adsorbates' own modes less a saddle's lowest, with those under 50 cm⁻¹ raised to that, and ideal gases with their full entropy. There's no tunnelling, and equivalent paths count once. Diffusion and a molecule's landing in its adsorbed state are assumed to have no barrier. An atom joins or leaves a solid, with no barrier, as a bare adatom. On a flat face a lone one usually lies well above the solid, so the last ligand may leave more easily at a real step or island. A metal atom can also do so with one of the face's O, as at a kink, and in a further run with one halogen. Either can give etching, which may or may not be real. Where DFT's layers of a compound film's own elements, or of Al or Zn, gather into islands, atoms also pass straight between those and the solids, which can speed etching as well as growth, though a step's values are a lone adatom's. Other atoms first have to leave theirs.", "simulation": "Our own mean-field rate equations, with 15 sites a nm² and nothing fitted to measurements, ran from the clean face for up to 100 cycles. Residues can go on building up for thousands, so even a growth that isn't marked as still changing may later fall, or stop. By-products never return, one with a metal, Si or B but no C or H leaves no faster than its vapour pressure in that functional allows (where it isn't also a reactant, and the calculated solids and 100 Pa of O2 can make it up; RPBE's is often many powers of ten above the others', and can give false etching), and the face keeps its structure. In a cycle, residues stay on top and block the face, and a solid that their chemical potentials favour is only noted. The precursor was also run by itself, on the steps that all its cycles on this face share, and once more with its metal's carbides, nitrides, oxides and phosphides free to grow and one atomic layer of the film within reach. Any carbon of its own can also become graphite, with no barrier, in a third such run, and in no other. In those three its own O, and its N except on a nitride, are crowded as its other fragments are. No other solid has a surface of its own, so the model can miss the growth of an oxide that ends a real window. The cycles ended sooner only where they repeated exactly, or were very slow to integrate. Any others are marked as still changing if their deposit varied by over 5% plus 0.005 atoms a nm² in the last 30, unless they swing. A swing's mean can depend on the time steps. The metal and each calculated compound of the film's two elements can grow, with no barrier to nucleation or to mixing, though a bare metal atom reaches a compound only through its pure solid, and one atomic layer of the earlier film can react in each cycle, or in the whole of a reactant's run by itself. Many windows rest on that depth. Bare foreign adatoms that are under 1e-20 a site name no solid, unless the face also holds islands of them, or bare carbon chains.", "crowding": "A fragment's binding weakens as in DFT's layers of it, or of one with the same two or more atoms other than H, and steeply beyond the densest, which a small cell can make too sharp for a large ligand. Any other, and NH3, is raised by the layer's spreading pressure times its van der Waals footprint, and if it's volatile by at most its binding. Any attraction in DFT's layers is left out, unless single atoms gather into islands. A gas with a calculated vapour pressure counts as volatile above 1e-4 Pa, a sharp switch that can itself start or stop the growth. Only this cycle's own layers lend their curves, so another cycle on this face may crowd the same fragment differently. A molecule that may lie on top of the layer takes almost no room, so one that evaporates slowly can pile up past a layer. A metal complex's saddle is raised as its reactants are, and any other by the mean of its two sides. There are no hydrogen bonds between unlike species, so NH3 and H2O are hindered too much. In 5678 of our rev-vdW-DF2 calculations of a fragment or a saddle in a layer of another, made after this rule was chosen, the mean rise was 0.52 eV, and 0.80 eV by this rule, whose mean error was 0.50 eV (77% of the rises' mean size). 40% of those layers were of O, CO, Cl or F, and 75% on pure metals. A full layer can jam, since a step's products need their whole size in it, which can give a false lack of growth. Growth can be very sensitive to those sizes: making one residue 7% smaller cut one cycle's a hundredfold, and giving fragments that differ only in H their own sizes, in place of one, moved some onsets by over 200 K, in several functionals alike. The model also assumes that H crowds only H, that bare metal atoms crowd only each other, that a co-reactant's own O, N, halogen, Si, B, Al or Zn species crowd only each other (but for O beside a halide or oxide precursor), and that all the rest crowd each other. In DFT's layers those groups do crowd each other. The assumption stands in for a real layer's defects and for reactions on top of it, so the groups' amounts can add up to more than a real face holds. One further run has a single group. Where a layer was calculated in two cells, and its lone fragment binds more strongly in the wider one than in the narrower, that gain is left out, as is any smaller repulsion."}, "checks_against_measurements": ["This model missed our pass mark against published processes (70% of each outcome right, and temperatures within 50 K, better than guessing their median and 75% in order). So did an earlier version, whose cases guided its changes. It ran at its own doses, on flat faces, and is fitted to no case, but wasn't built blind to any. Growth counted, self-limited or not, at any temperature that the paper tried, unless one foreign solid stayed favoured. The figures are rev-vdW-DF2's. Its new cases are too few for a pass. Of 6 processes that grew the metal, it grew it in 3, but all of those are just old cases with one more dose. In 6 that grew an oxide or a nitride, it grew no metal, but nothing else either. For 7 precursors, its temperatures of decomposition were a mean 219 K from the published ones (42% of the absolute temperature; +162 K with its sign), or 120 K (23%; +40 K) if their carbon can become graphite, against 85 K for guessing their median. Many of the published ones are only upper bounds, and one is disputed. On the old cases, which are no test of the changes, it grew the metal in 19 of the 24 that did (RPBE in 4, and rev-vdW-DF2 in 2 if every adsorbate crowds every other), and wrongly in 3 of the 11 that didn't. It was off by 78 K (16%; +58 K) in 18 lowest reported temperatures of growth, against 47 K for guessing, and by 267 K (50%; +255 K) in 8 of decomposition, or 126 K (24%; +37 K) with graphite, against 86 K. Temperatures outside 50 to 650 °C count as those ends, and without graphite 9 of the 15 precursors didn't decompose below 650 °C. Most of the processes that grew the metal burn the ligands of Ru, Rh or Ir, and none confirms the model's growth from a chloride, or of a silicide or an aluminide.", "Against the tabulated enthalpies of 26 whole reactions of 12 precursors (halides, carbonyls and RuO₄), for each molecule of precursor, the mean absolute error was 1.57 eV (47% of the mean size) in rev-vdW-DF2, 1.59 (47%) in r²SCAN+rVV10, 1.94 (57%) in optB88-vdW and 1.76 (52%) in RPBE. Every one was too far uphill in every method, so the methods' spread doesn't show this error. VASP repeated three of them in all but RPBE, and was a further 0.05 to 0.36 eV uphill (2% to 13% of the error). In rev-vdW-DF2, 93 differences between them of over 0.3 eV (5.1 on average) were 15% off, and 95% had the right sign. So rev-vdW-DF2 missed our pass mark (0.5 eV and 15%). For 3 that burn two precursors' ligands, the mean absolute error was 5.53 eV (8.9% of the mean size) in rev-vdW-DF2, 4.46 (7.1%) in r²SCAN+rVV10, 5.67 (9.1%) in optB88-vdW and 4.88 (7.8%) in RPBE. So rev-vdW-DF2 missed our pass mark (the same).", "Against 15 barriers of small molecules on Ru, Rh, Ir and NiAl, derived from measurements (three are those of functionals that match molecular beams, one of them RPBE), the mean absolute error was 0.41 eV (46% of the mean size) in rev-vdW-DF2, 0.50 (55%) in r²SCAN+rVV10, 0.35 (39%) in optB88-vdW and 0.16 (18%) in RPBE. On average rev-vdW-DF2 put the 7 from the gas 0.56 eV (77%) too low, the 5 splittings on the surface 0.29 eV (31%) too low and the 3 recombinations 0.28 eV (22%) too high. In rev-vdW-DF2, 29 differences between them of over 0.2 eV (0.87 on average) were 58% off, and 86% had the right sign. So rev-vdW-DF2 missed our pass mark (0.2 eV and 25%, with differences under 50% off and 85% right in sign). RPBE met it. Trends between faces are barely tested. No measured case had a halogen, a precursor or a large ligand, or was on Mo or a silicide.", "Against 9 binding energies of H, O and small molecules on Ru, Rh and Ir, derived from measurements, the mean absolute error was 0.33 eV (29% of the mean size) in rev-vdW-DF2, 0.49 (43%) in r²SCAN+rVV10, 0.33 (29%) in optB88-vdW and 0.29 (25%) in RPBE. In rev-vdW-DF2, all of them were too strong. RPBE's error is mostly that of NH₃ and two alkanes, which it binds too weakly or not at all. In rev-vdW-DF2, 7 differences between them of over 0.2 eV (0.61 on average) were 25% off, and 100% had the right sign. So rev-vdW-DF2 missed our pass mark (0.2 eV and 25%, with differences under 50% off and 85% right in sign). Trends between faces are barely tested. No measured case had a halogen, a precursor or a large ligand, or was on Mo or a compound."], "this_network": {"fragments": 82, "steps": {"with a saddle": 103, "with no saddle on their lowest proposed path": 5, "with an estimated top": 4, "dropped, since a fragment of theirs falls apart by itself": 1}, "layers": 13}, "how_steps_are_given": "Each functional's list is the reaction energy and the barrier (electronic, in eV), and log10 of the rate constant per second at 200, 300 and 400 °C. All are for the bare face, and count from reactants that lie apart, so crowding changes them. A rate is the constant times each reactant's coverage, and a landing's is for one site at its dose's pressure. The bonds and the prefactor are rev-vdW-DF2's, and the prefactor goes with the electronic barrier at 300 °C. The lists of fastest steps rank only scissions, chosen transfers and desorption, and not additions or most other reverse steps, which may be faster.", "cycle": {"simulation": "rev-vdW-DF2's at 350 °C", "outcome": "growth, off the film's composition, with solid C favoured; the co-reactant by itself, from the clean face, goes on depositing its own metal", "its last cycle's balance for each Sc atom, to two figures, without traces but with side reactions, which an endless supply of gas can make huge": "ScCp3(g) + 0.061 [Al(CH3)2Cl]2(g) + 390 Al(CH3)2Cl(g) → 0.99 Al3Sc(s) + 21 Al(s) + 3 AlCp(g) + 160 Al(CH3)3(g) + 3.6 AlH(CH3)2(g) + 190 Al(CH3)Cl2(g) + 0.56 AlCl(g) + 0.92 CpH(g) + 0.85 C2H4(g) + 0.92 C2H2(g) + 5.2 H2(g) + 77 CH3(g)", "route": "One closed route along that cycle's net flows, for one unit of Al3Sc. Others run beside it, so its net reaction needn't be the balance. By rev-vdW-DF2's free energies, about 1e-3 Pa of each by-product would stop it, and the model lets none build up. This route uses up Al in the dose of H2, unlike the simulated dose as a whole, which gains it. On balance this route takes up no H2. It builds more of a large ligand than it takes up, by running that ligand's breakdown backwards. That is unlikely to be real, as the listed steps can make few other large molecules.", "net": {"reaction": "ScCp3(g) + 63/5 Al(CH3)2Cl(g) → Al3Sc(s) + 33/10 AlCp(g) + 63/10 Al(CH3)Cl2(g) + 3/2 H2(g) + 87/5 CH3(g)", "electronic energy, and free energy at 200, 300 and 400 °C with each gas at 1 bar, in eV": {"rev-vdW-DF2": [36.9, 26.02, 24.15, 22.3], "r²SCAN+rVV10": [35.17, 24.29, 22.42, 20.57], "optB88-vdW": [36.95, 26.07, 24.2, 22.35], "RPBE": [34.16, 23.28, 21.41, 19.56]}, "agreement": "The functionals agree on the sign at 300 °C, where they differ by up to 2.79 eV, or 12% of its mean size.", "by_other_methods": {"about": "Enthalpy at 298 K, partly from measurement. The gases and the solid's free atoms are in each method, in Gaussians, with rev-vdW-DF2's vibrations. The atoms condense by their elements' measured enthalpies of sublimation (CRC Handbook, 2000), and a compound forms from its elements in rev-vdW-DF2. It has no spin–orbit coupling, whose lowering of a heavy atom would put deposition further downhill. No rate or simulation uses it. Against the tabulated enthalpies of 12 reductions of gaseous halides and oxides by H₂, the mean absolute error was 0.46 eV (20% of the mean size) in ωB97M-V, 0.55 (23%) in ωB97M(2) and 0.35 (15%) in CCSD(T). So ωB97M-V missed our pass mark (0.5 eV and 15%). On the 26 reactions by which the slabs' methods were checked, the mean absolute error was 0.72 eV (21% of the mean size) in ωB97M-V, 0.85 (25%) in ωB97M(2) and 0.32 (9.4%) in CCSD(T). On the 3 that burn ligands, the mean absolute error was 1.68 eV (2.7% of the mean size) in ωB97M-V, 1.68 (2.7%) in ωB97M(2) and 0.32 (2.1%) in CCSD(T) (on the 1 that gave a value). No scored case had Rh or Ir.", "enthalpy_at_25_°C_eV": {"CCSD(T)": 35.35, "ωB97M-V": 36.04, "ωB97M(2)": 36.11}}}, "doses": [{"dose": "ScCp3", "sum": "Al(s) + ScCp3(g) + 3/5 C* → AlCp(g) + Sc(cyclo[CCHCHCHCH])* + cyclo[CCCHCHCH]* + 3/2 H2(g) + 3/10 C2*", "steps": [{"step": "ScCp3(g) → ScCp3*", "rev-vdW-DF2": [-1.47, 0.0, 3.7, 3.7, 3.6], "r²SCAN+rVV10": [-1.48, 0.0, 3.7, 3.7, 3.6], "optB88-vdW": [-1.51, 0.0, 3.7, 3.7, 3.6], "RPBE": [-0.22, 0.0, 0.9, 0.6, 0.5]}, {"step": "ScCp3* → ScCp2* + (Cp)*", "note": "Its lowest proposed path had no saddle. Any further barrier is the height of a pose on that path over the lowest one.", "rev-vdW-DF2": [-0.88, 0.22, 10.3, 10.7, 11.0], "r²SCAN+rVV10": [-0.83, 0.27, 9.9, 10.4, 10.7], "optB88-vdW": [-0.79, 0.2, 10.6, 10.9, 11.2], "RPBE": [-0.26, 0.48, 7.6, 8.5, 9.1], "log10_prefactor": 12.7}, {"step": "ScCp2* → Sc(cyclo[CCHCHCHCH])(Cp)* + H*", "rev-vdW-DF2": [-0.42, 0.83, 5.8, 7.0, 7.9], "r²SCAN+rVV10": [-0.52, 0.81, 5.9, 7.1, 8.0], "optB88-vdW": [-0.43, 0.87, 5.3, 6.6, 7.6], "RPBE": [-0.29, 0.93, 4.6, 6.1, 7.1], "bonds_at_the_saddle": "C–H 1.35 Å", "log10_prefactor": 14.3}, {"step": "Sc(cyclo[CCHCHCHCH])(Cp)* → Sc(Cp)* + cyclo[CCHCHCHCH]*", "note": "Its top is the highest of several saddles.", "rev-vdW-DF2": [0.46, 1.02, 1.9, 3.8, 5.1], "r²SCAN+rVV10": [0.5, 1.13, 0.7, 2.8, 4.3], "optB88-vdW": [0.48, 1.04, 1.7, 3.7, 5.0], "RPBE": [0.36, 0.98, 2.3, 4.2, 5.4], "bonds_at_the_saddle": "Sc–C 3.39 Å", "log10_prefactor": 12.8}, {"step": "Sc(Cp)* → Sc(cyclo[CCHCHCHCH])* + H*", "rev-vdW-DF2": [0.12, 1.15, 2.2, 4.0, 5.3], "r²SCAN+rVV10": [0.14, 1.26, 1.0, 3.0, 4.5], "optB88-vdW": [0.14, 1.18, 1.8, 3.7, 5.1], "RPBE": [0.51, 1.38, -0.2, 2.0, 3.6], "bonds_at_the_saddle": "C–H 1.72 Å", "log10_prefactor": 14.1}, {"step": "cyclo[CCHCHCHCH]* → cyclo[CCCHCHCH]* + H*", "rev-vdW-DF2": [-0.12, 1.28, 0.8, 3.0, 4.5], "r²SCAN+rVV10": [-0.16, 1.32, 0.5, 2.7, 4.2], "optB88-vdW": [-0.16, 1.3, 0.7, 2.8, 4.3], "RPBE": [0.02, 1.38, -0.2, 2.1, 3.8], "bonds_at_the_saddle": "C–H 1.64 Å", "log10_prefactor": 14.3}, {"step": "Al(s) → Al*", "reaction_energy_eV": {"rev-vdW-DF2": 0.05, "r²SCAN+rVV10": 0.04, "optB88-vdW": -0.02, "RPBE": 0.1}}, {"step": "Al* + (Cp)* → Al(Cp)*", "rev-vdW-DF2": [0.62, 0.98, 2.3, 4.1, 5.4], "r²SCAN+rVV10": [0.5, 0.96, 2.6, 4.3, 5.6], "optB88-vdW": [0.63, 0.94, 2.8, 4.5, 5.8], "RPBE": [0.05, 0.79, 4.4, 5.9, 6.9], "bonds_at_the_saddle": "Al–C 2.29 Å", "log10_prefactor": 12.8}, {"step": "Al(Cp)* → AlCp(g)", "rev-vdW-DF2": [1.71, 1.71, -1.5, 1.5, 3.5], "r²SCAN+rVV10": [2.11, 2.11, -5.7, -2.0, 0.5], "optB88-vdW": [1.67, 1.67, -1.0, 1.9, 3.9], "RPBE": [1.24, 1.24, 3.5, 5.6, 7.0], "log10_prefactor": 16.5}, {"step": "2 C* → C2*", "times": "3/10", "rev-vdW-DF2": [0.54, 1.85, -6.1, -2.7, -0.3], "r²SCAN+rVV10": [0.44, 1.87, -6.3, -2.9, -0.5], "optB88-vdW": [0.56, 1.85, -6.1, -2.7, -0.3], "RPBE": [0.26, 1.69, -4.4, -1.3, 0.9], "bonds_at_the_saddle": "C–C 1.99 Å", "log10_prefactor": 13.6}, {"step": "2 H* → H2*", "times": "3/2", "note": "Its top is the highest of several saddles.", "rev-vdW-DF2": [0.59, 1.05, 2.3, 4.3, 5.6], "r²SCAN+rVV10": [0.71, 1.14, 1.3, 3.5, 4.9], "optB88-vdW": [0.6, 1.1, 1.8, 3.8, 5.2], "RPBE": [0.52, 2.5, 4.4, 5.8], "bonds_at_the_saddle": "H–H 1.01 Å", "log10_prefactor": 13.5}, {"step": "H2* → H2(g)", "times": "3/2", "rev-vdW-DF2": [0.28, 0.28, 11.8, 12.1, 12.3], "r²SCAN+rVV10": [0.3, 0.3, 11.5, 11.9, 12.2], "optB88-vdW": [0.27, 0.27, 11.9, 12.2, 12.4], "RPBE": [0.09, 0.09, 13.0, 13.1, 13.1], "log10_prefactor": 14.6}]}, {"dose": "Al(CH3)2Cl", "sum": "63/5 Al(CH3)2Cl(g) → 9/5 Al(s) + 63/10 Al(CH3)Cl2(g) + 3/2 Al(CH3)* + 3 Al* + 87/5 CH3(g)", "steps": [{"step": "Al(CH3)2Cl(g) → Al(CH3)2Cl*", "times": "63/5", "rev-vdW-DF2": [-1.43, 0.0, 4.7, 4.9, 4.8], "r²SCAN+rVV10": [-1.5, 0.0, 4.0, 4.8, 4.8], "optB88-vdW": [-1.48, 0.0, 4.5, 4.9, 4.8], "RPBE": [-0.59, 0.0, 4.9, 4.9, 4.7]}, {"step": "Al(CH3)2Cl* → Al(CH3)2* + Cl*", "times": "63/5", "note": "Its lowest proposed path had no saddle. Any further barrier is the height of a pose on that path over the lowest one.", "rev-vdW-DF2": [-0.16, 0.09, 11.3, 11.4, 11.5], "r²SCAN+rVV10": [-0.2, 0.1, 11.2, 11.3, 11.4], "optB88-vdW": [-0.12, 0.13, 10.8, 11.0, 11.2], "RPBE": [-0.07, 0.23, 9.8, 10.2, 10.5], "log10_prefactor": 12.2}, {"step": "Al(CH3)2* → Al(CH3)* + CH3*", "times": "63/5", "rev-vdW-DF2": [0.06, 0.84, 3.7, 5.2, 6.3], "r²SCAN+rVV10": [-0.02, 0.79, 4.1, 5.6, 6.6], "optB88-vdW": [0.08, 0.87, 3.3, 4.9, 6.0], "RPBE": [0.09, 0.89, 3.2, 4.8, 5.9], "bonds_at_the_saddle": "Al–C 2.23 Å", "log10_prefactor": 12.6}, {"step": "Al(CH3)* → Al* + CH3*", "times": "24/5", "rev-vdW-DF2": [0.27, 1.21, 1.0, 3.1, 4.7], "r²SCAN+rVV10": [0.29, 1.36, -0.7, 1.8, 3.5], "optB88-vdW": [0.29, 1.19, 1.2, 3.3, 4.8], "RPBE": [0.53, 1.39, -0.9, 1.6, 3.3], "bonds_at_the_saddle": "Al–C 3.01 Å", "log10_prefactor": 13.8}, {"step": "Al(CH3)* + Cl* → Al(CH3)Cl*", "times": "63/10", "rev-vdW-DF2": [-0.03, 0.17, 10.9, 11.2, 11.4], "r²SCAN+rVV10": [0.02, 0.21, 10.4, 10.8, 11.1], "optB88-vdW": [-0.04, 0.16, 11.0, 11.3, 11.5], "RPBE": [-0.07, 0.09, 11.7, 11.9, 12.0], "bonds_at_the_saddle": "Al–Cl 3.18 Å", "log10_prefactor": 12.7}, {"step": "Al(CH3)Cl* + Cl* → Al(CH3)Cl2*", "times": "63/10", "rev-vdW-DF2": [0.22, 0.27, 9.5, 10.0, 10.3], "r²SCAN+rVV10": [0.25, 0.33, 8.8, 9.4, 9.8], "optB88-vdW": [0.2, 0.26, 9.5, 10.0, 10.4], "RPBE": [0.23, 0.32, 8.9, 9.5, 9.9], "bonds_at_the_saddle": "Al–Cl 2.98 Å", "log10_prefactor": 12.3}, {"step": "Al(CH3)Cl2* → Al(CH3)Cl2(g)", "times": "63/10", "rev-vdW-DF2": [1.7, 1.7, -0.7, 2.3, 4.3], "r²SCAN+rVV10": [1.76, 1.76, -1.3, 1.7, 3.9], "optB88-vdW": [1.73, 1.73, -1.0, 2.0, 4.1], "RPBE": [0.78, 0.78, 9.1, 10.3, 11.2], "log10_prefactor": 17.2}, {"step": "CH3* → CH3(g)", "times": "87/5", "rev-vdW-DF2": [2.17, 2.17, -5.7, -1.9, 0.8], "r²SCAN+rVV10": [2.07, 2.07, -4.6, -1.0, 1.6], "optB88-vdW": [2.15, 2.15, -5.4, -1.6, 1.0], "RPBE": [1.66, 1.66, -0.2, 2.7, 4.6], "log10_prefactor": 17.2}, {"step": "Al* → Al(s)", "times": "9/5", "reaction_energy_eV": {"rev-vdW-DF2": -0.05, "r²SCAN+rVV10": -0.04, "optB88-vdW": 0.02, "RPBE": -0.1}}]}, {"dose": "H2", "sum": "4/5 Al(s) + Sc(cyclo[CCHCHCHCH])* + 3/2 Al(CH3)* + 3 Al* + cyclo[CCCHCHCH]* + 3/10 C2* → Al3Sc(s) + 23/10 AlCp(g) + 3/5 C*", "steps": [{"step": "Sc(cyclo[CCHCHCHCH])* → Sc* + cyclo[CCHCHCHCH]*", "note": "Its top is the highest of several saddles.", "rev-vdW-DF2": [1.2, 1.77, -6.0, -2.7, -0.4], "r²SCAN+rVV10": [1.34, 2.02, -8.7, -4.9, -2.3], "optB88-vdW": [1.21, 1.75, -5.8, -2.5, -0.2], "RPBE": [1.36, 1.96, -8.1, -4.4, -1.8], "bonds_at_the_saddle": "Sc–C 3.63 Å", "log10_prefactor": 12.8}, {"step": "Al(CH3)* → Al* + CH3*", "times": "3/2", "values": "as above"}, {"step": "CH3* → CH2* + H*", "times": "3/2", "rev-vdW-DF2": [-0.32, 0.99, 3.8, 5.4, 6.5], "r²SCAN+rVV10": [-0.38, 1.02, 3.5, 5.1, 6.3], "optB88-vdW": [-0.34, 1.04, 3.2, 4.9, 6.1], "RPBE": [-0.17, 1.11, 2.5, 4.3, 5.6], "bonds_at_the_saddle": "C–H 1.59 Å", "log10_prefactor": 14.1}, {"step": "CH2* → CH* + H*", "times": "3/2", "rev-vdW-DF2": [0.47, 1.29, 1.1, 3.2, 4.7], "r²SCAN+rVV10": [0.41, 1.38, 0.0, 2.3, 4.0], "optB88-vdW": [0.41, 1.29, 1.0, 3.2, 4.7], "RPBE": [0.58, 1.33, 0.6, 2.8, 4.4], "bonds_at_the_saddle": "C–H 1.71 Å", "log10_prefactor": 14.5}, {"step": "Al(s) → Al*", "times": "4/5", "values": "as above"}, {"step": "CH* → C* + H*", "times": "3/5", "rev-vdW-DF2": [-0.41, 1.44, -0.8, 1.7, 3.4], "r²SCAN+rVV10": [-0.31, 1.56, -2.1, 0.6, 2.5], "optB88-vdW": [-0.4, 1.45, -0.9, 1.6, 3.3], "RPBE": [-0.2, 1.54, -1.9, 0.7, 2.6], "bonds_at_the_saddle": "C–H 1.66 Å", "log10_prefactor": 14.3}, {"step": "2 CH* → C2H2*", "times": "3/10", "rev-vdW-DF2": [-0.45, 0.61, 6.1, 7.3, 8.1], "r²SCAN+rVV10": [-0.24, 0.81, 3.9, 5.5, 6.5], "optB88-vdW": [-0.34, 0.67, 5.4, 6.7, 7.6], "RPBE": [-0.64, 0.54, 6.8, 7.9, 8.6], "bonds_at_the_saddle": "C–C 2.39 Å", "log10_prefactor": 12.6}, {"step": "C2H2* → CHC* + H*", "times": "3/10", "rev-vdW-DF2": [0.38, 1.45, -0.4, 2.0, 3.7], "r²SCAN+rVV10": [0.25, 1.52, -1.2, 1.4, 3.2], "optB88-vdW": [0.35, 1.47, -0.7, 1.8, 3.5], "RPBE": [0.59, 1.52, -1.3, 1.3, 3.1], "bonds_at_the_saddle": "C–H 1.57 Å", "log10_prefactor": 14.7}, {"step": "CHC* + CH* → CHCHC*", "times": "3/10", "rev-vdW-DF2": [-0.67, 0.72, 5.4, 6.8, 7.8], "r²SCAN+rVV10": [-0.4, 0.99, 2.6, 4.5, 5.8], "optB88-vdW": [-0.59, 0.79, 4.7, 6.2, 7.3], "RPBE": [-0.88, 0.54, 7.3, 8.4, 9.1], "bonds_at_the_saddle": "C–C 2.30 Å", "log10_prefactor": 13.2}, {"step": "CHCHC* + C2* → CCHCHCC*", "times": "3/10", "rev-vdW-DF2": [0.11, 1.05, 1.6, 3.6, 5.0], "r²SCAN+rVV10": [0.17, 1.22, -0.2, 2.1, 3.7], "optB88-vdW": [0.18, 1.04, 1.7, 3.6, 5.0], "RPBE": [-0.28, 1.1, 1.1, 3.2, 4.6], "bonds_at_the_saddle": "C–C 1.93 Å", "log10_prefactor": 12.8}, {"step": "CCHCHCC* + H* → CCHCHCHC*", "times": "3/10", "rev-vdW-DF2": [-0.43, 0.77, 4.5, 5.9, 6.9], "r²SCAN+rVV10": [-0.37, 0.84, 3.8, 5.3, 6.4], "optB88-vdW": [-0.42, 0.85, 3.7, 5.2, 6.3], "RPBE": [-0.5, 0.87, 3.4, 5.0, 6.2], "bonds_at_the_saddle": "C–H 1.49 Å", "log10_prefactor": 12.7}, {"step": "CCHCHCHC* → cyclo[CCCHCHCH]*", "times": "3/10", "rev-vdW-DF2": [-0.82, 0.39, 9.0, 9.7, 10.2], "r²SCAN+rVV10": [-0.81, 0.4, 8.9, 9.7, 10.2], "optB88-vdW": [-0.7, 0.43, 8.6, 9.4, 9.9], "RPBE": [-0.66, 0.41, 8.8, 9.5, 10.1], "bonds_at_the_saddle": "C–C 2.28 Å", "log10_prefactor": 13.1}, {"step": "cyclo[CCCHCHCH]* + H* → cyclo[CCHCHCHCH]*", "times": "13/10", "rev-vdW-DF2": [0.12, 1.4, -1.3, 1.3, 3.1], "r²SCAN+rVV10": [0.16, 1.47, -2.1, 0.6, 2.5], "optB88-vdW": [0.16, 1.46, -1.9, 0.8, 2.7], "RPBE": [-0.02, 1.35, -0.8, 1.7, 3.4], "bonds_at_the_saddle": "C–H 1.64 Å", "log10_prefactor": 13.6}, {"step": "Sc* → Sc(s)", "reaction_energy_eV": {"rev-vdW-DF2": -0.43, "r²SCAN+rVV10": -0.4, "optB88-vdW": -0.45, "RPBE": -0.41}}, {"step": "1/3 Sc(s) + Al* → 1/3 Al3Sc(s)", "times": "3", "reaction_energy_eV": {"rev-vdW-DF2": -0.69, "r²SCAN+rVV10": -0.7, "optB88-vdW": -0.63, "RPBE": -0.69}}, {"step": "ScCp2* → Sc(Cp)* + (Cp)*", "times": "23/10", "rev-vdW-DF2": [-0.07, 0.57, 6.9, 8.0, 8.7], "r²SCAN+rVV10": [-0.07, 0.66, 5.9, 7.2, 8.1], "optB88-vdW": [-0.05, 0.58, 6.8, 7.9, 8.7], "RPBE": [-0.24, 0.45, 8.2, 9.0, 9.6], "bonds_at_the_saddle": "Sc–C 4.16 Å", "log10_prefactor": 13.0}, {"step": "Sc(Cp)* + cyclo[CCHCHCHCH]* → Sc(cyclo[CCHCHCHCH])(Cp)*", "times": "23/10", "note": "Its top is the highest of several saddles.", "rev-vdW-DF2": [-0.46, 0.56, 6.6, 7.6, 8.4], "r²SCAN+rVV10": [-0.5, 0.63, 5.8, 7.0, 7.8], "optB88-vdW": [-0.48, 0.56, 6.6, 7.6, 8.4], "RPBE": [-0.36, 0.62, 5.9, 7.1, 7.9], "bonds_at_the_saddle": "Sc–C 3.39 Å", "log10_prefactor": 12.5}, {"step": "Sc(cyclo[CCHCHCHCH])(Cp)* + H* → ScCp2*", "times": "23/10", "rev-vdW-DF2": [0.42, 1.24, 0.2, 2.5, 4.1], "r²SCAN+rVV10": [0.52, 1.33, -0.6, 1.8, 3.5], "optB88-vdW": [0.43, 1.29, -0.3, 2.1, 3.7], "RPBE": [0.29, 1.22, 0.5, 2.7, 4.3], "bonds_at_the_saddle": "C–H 1.35 Å", "log10_prefactor": 13.5}, {"step": "Al* + (Cp)* → Al(Cp)*", "times": "23/10", "values": "as above"}, {"step": "Al(Cp)* → AlCp(g)", "times": "23/10", "values": "as above"}]}]}, "competing_reactions": {"fastest_steps_of_each_reactant_and_ligand": {"ScCp3*": [{"step": "ScCp3* → ScCp2* + (Cp)*", "values": "as above"}, {"step": "ScCp3* → Sc(cyclo[CCHCHCHCH])Cp2* + H*", "rev-vdW-DF2": [-0.98, 4.0, 5.6, 6.8], "r²SCAN+rVV10": [-0.93, 1.09, 3.3, 5.1, 6.3], "optB88-vdW": [-0.93, 1.02, 4.1, 5.7, 6.8], "RPBE": [-0.02, 1.16, 2.7, 4.5, 5.8], "bonds_at_the_saddle": "C–H 1.72 Å", "log10_prefactor": 14.7}, {"step": "ScCp3* → ScCp3(g)", "rev-vdW-DF2": [1.47, 1.47, 2.5, 5.1, 6.9], "r²SCAN+rVV10": [1.48, 1.48, 2.5, 5.1, 6.9], "optB88-vdW": [1.51, 1.51, 2.1, 4.8, 6.6], "RPBE": [0.22, 0.22, 13.0, 13.1, 13.1], "log10_prefactor": 18.1}], "Al(CH3)2Cl*": [{"step": "Al(CH3)2Cl* → Al(CH3)2* + Cl*", "values": "as above"}, {"step": "Al(CH3)2Cl* → Al(CH3)Cl* + CH3*", "rev-vdW-DF2": [-0.13, 0.44, 7.6, 8.4, 8.9], "r²SCAN+rVV10": [-0.2, 0.39, 8.2, 8.9, 9.3], "optB88-vdW": [-0.08, 0.5, 7.0, 7.9, 8.5], "RPBE": [-0.05, 0.58, 6.2, 7.2, 8.0], "bonds_at_the_saddle": "Al–C 2.36 Å", "log10_prefactor": 12.3}, {"step": "Al(CH3)2Cl* → Al(CH3)2Cl(g)", "rev-vdW-DF2": [1.43, 1.43, 2.8, 5.3, 7.0], "r²SCAN+rVV10": [1.5, 1.5, 2.1, 4.7, 6.5], "optB88-vdW": [1.48, 1.48, 2.3, 4.9, 6.6], "RPBE": [0.59, 0.59, 11.8, 12.7, 13.1], "log10_prefactor": 17.9}], "H2*": [{"step": "H2* → H2(g)", "values": "as above"}, {"step": "H2* → 2 H*", "note": "Its top is the highest of several saddles.", "rev-vdW-DF2": [-0.59, 0.46, 8.2, 8.9, 9.3], "r²SCAN+rVV10": [-0.71, 0.43, 8.6, 9.2, 9.6], "optB88-vdW": [-0.6, 0.5, 7.8, 8.5, 9.1], "RPBE": [-0.52, 0.52, 7.7, 8.4, 8.9], "bonds_at_the_saddle": "H–H 1.01 Å", "log10_prefactor": 12.9}], "(Cp)*": [{"step": "(Cp)* → cyclo[CCHCHCHCH]* + H*", "rev-vdW-DF2": [0.12, 1.62, -2.6, 0.1, 2.0], "r²SCAN+rVV10": [0.05, 1.63, -2.7, 0.0, 1.9], "optB88-vdW": [0.1, 1.68, -3.2, -0.4, 1.6], "RPBE": [0.31, 1.75, -4.0, -1.0, 1.0], "bonds_at_the_saddle": "C–H 1.67 Å", "log10_prefactor": 14.3}], "CH3*": [{"step": "CH3* → CH2* + H*", "values": "as above"}, {"step": "CH3* → CH3(g)", "values": "as above"}]}, "the_precursor_alone": {"about": "One dose and purge of the precursor on the clean face at 400 °C, in rev-vdW-DF2's simulation.", "gases_given_off_less_taken_up_per_nm2": {"H2(g)": 2.5, "ScCp3(g)": -1.4, "C2H2(g)": 0.078, "CpH(g)": 0.058, "AlCp(g)": 0.011}, "left_on_each_nm2": {"cyclo[CCCHCHCH]*": 1.1, "Sc(cyclo[CCHCHCHCH])(Cp)*": 1.1, "C2*": 0.7, "Al*": 0.4, "Sc(cyclo[CCHCHCHCH])*": 0.33, "C*": 0.065}, "one_of_its_routes": "ScCp3(g) → Sc(cyclo[CCHCHCHCH])(Cp)* + cyclo[CCCHCHCH]* + 3/2 H2(g)", "steps": [{"step": "ScCp3(g) → ScCp3*", "values": "as above"}, {"step": "ScCp3* → ScCp2* + (Cp)*", "values": "as above"}, {"step": "ScCp2* → Sc(cyclo[CCHCHCHCH])(Cp)* + H*", "times": "2", "values": "as above"}, {"step": "Sc(cyclo[CCHCHCHCH])(Cp)* → Sc(Cp)* + cyclo[CCHCHCHCH]*", "values": "as above"}, {"step": "Sc(Cp)* + (Cp)* → ScCp2*", "rev-vdW-DF2": [0.07, 0.64, 5.6, 6.8, 7.6], "r²SCAN+rVV10": [0.07, 0.73, 4.6, 6.0, 7.0], "optB88-vdW": [0.05, 0.63, 5.8, 6.9, 7.7], "RPBE": [0.24, 0.69, 5.1, 6.4, 7.3], "bonds_at_the_saddle": "Sc–C 4.16 Å", "log10_prefactor": 12.4}, {"step": "cyclo[CCHCHCHCH]* → cyclo[CCCHCHCH]* + H*", "values": "as above"}, {"step": "2 H* → H2*", "times": "3/2", "values": "as above"}, {"step": "H2* → H2(g)", "times": "3/2", "values": "as above"}]}, "by_thermodynamics": {"about": "Each reactant's most favourable overall reaction by itself or with the film, whatever its rate, among the calculated solids and this network's gases, by rev-vdW-DF2's free energy at 300 °C.", "ScCp3": {"reaction": "33/5 Al3Sc(s) + ScCp3(g) → 99/20 Al4C3(s) + 1/20 Sc2C3(s) + 15/2 ScH2(s)", "electronic energy, and free energy at 200, 300 and 400 °C with each gas at 1 bar, in eV": {"rev-vdW-DF2": [-9.76, -9.31, -8.86, -8.41], "r²SCAN+rVV10": [-11.68, -11.23, -10.77, -10.33], "optB88-vdW": [-12.72, -12.27, -11.81, -11.37], "RPBE": [-2.11, -1.65, -1.2, -0.75]}, "agreement": "The functionals agree on the sign at 300 °C, where they differ by up to 10.61 eV, or 130% of its mean size."}, "Al(CH3)2Cl": {"reaction": "5/9 Al3Sc(s) + Al(CH3)2Cl(g) → 2/3 Al4C3(s) + 1/3 ScCl3(s) + 2/9 ScH2(s) + 25/9 H2(g)", "electronic energy, and free energy at 200, 300 and 400 °C with each gas at 1 bar, in eV": {"rev-vdW-DF2": [-0.65, -1.58, -1.67, -1.76], "r²SCAN+rVV10": [-0.77, -1.71, -1.79, -1.89], "optB88-vdW": [-0.96, -1.89, -1.98, -2.07], "RPBE": [0.68, -0.25, -0.34, -0.44]}, "agreement": "The functionals agree on the sign at 300 °C, where they differ by up to 1.64 eV, or 113% of its mean size."}, "H2": "none"}, "decomposition_in_the_gas": {"method": "Single points in Gaussian bases in our DFT code, on PBE0-D3(BJ) structures, for the single steps that a search with the learned potential OrbMol-v2 found likeliest. Saddles have transition-state theory's rates, and bonds that break without one a ceiling, from rejoining at every collision. The rates are for 10 Pa of the vapour in 100 Pa of N2, and are forward ones alone, so less is lost where the products rejoin. Surfaces, chains and routes of several steps aren't counted, and can be far faster. Against 5 measured rates of silanes' and aluminium alkyls' eliminations at high pressure, the rates were off by a mean factor of 18.1 in ωB97M-V, 19.8 in PBE0-D3(BJ) and 86.0 in r²SCAN-D4. As free-energy barriers, in ωB97M-V, 8 differences between them of over 0.2 eV (0.68 on average) were 29% off, and 100% had the right sign. So ωB97M-V missed our pass mark (tenfold, with differences under 50% off and 85% right in sign). No transition metal's rate was checked, nor the slowing at low pressure. These rates aren't in the simulation.", "ScCp3": {"fastest_at_400_°C": "ScCp3 → ScCp2 + Cp", "log10 of a ceiling on the calculated channels' forward rate per second at 200, 300 and 400 °C": {"ωB97M-V": [-10.7, -5.1, -1.2], "PBE0-D3(BJ)": [-9.8, -4.4, -0.6], "r²SCAN-D4": [-10.0, -4.6, -0.7], "ωB97M(2)": [-13.1, -7.1, -2.9], "CCSD(T)": [-12.9, -6.9, -2.7]}}, "Al(CH3)2Cl": {"fastest_at_400_°C": "Al(CH3)2Cl → Al(CH3)Cl + CH3", "doubts": ["Some of these results are doubtful; see the notes after them."], "log10 of a ceiling on the calculated channels' forward rate per second at 200, 300 and 400 °C": {"ωB97M-V": [-21.8, -14.8, -9.9], "PBE0-D3(BJ)": [-19.4, -12.7, -8.2], "r²SCAN-D4": [-18.0, -11.5, -7.2], "ωB97M(2)": [-21.3, -14.4, -9.6], "CCSD(T)": [-20.6, -13.8, -9.1]}, "notes_on_the_results": {"doubts": ["The splitting of Al2(CH3)4Cl2 isn't counted as decomposition. In ωB97M-V, 0.942% of the formula units in 10 Pa are single Al(CH3)2Cl at 100 °C, and 100% at 400 °C. The total lacks their reactions with each other, and the oligomers' own channels."]}}, "H2": {"fastest_at_400_°C": "H2 → 2 H", "log10 of a ceiling on the calculated channels' forward rate per second at 200, 300 and 400 °C": {"ωB97M-V": [-39.8, -31.6, -25.8], "PBE0-D3(BJ)": [-38.0, -30.1, -24.5], "r²SCAN-D4": [-39.4, -31.3, -25.6], "ωB97M(2)": [-39.8, -31.6, -25.8], "CCSD(T)": [-40.2, -31.9, -26.1]}}}}, "simulated_growth": {"about": "Simulated every 25 °C. Growth is the metal's atoms a nm² in the last cycle, and counts from 0.15. It's unlimited, as in chemical vapour deposition, if it's over 30 or if a dose of the precursor by itself still deposits over a quarter as much after 200 to 1,900 s of it, on the shared steps, which lack any traps or routes that this cycle's add. That deposit may then still be changing, by tenfold or more. What one reactant deposits otherwise is named at about that share, and etching is a net loss of the metal. Such rates assume an endless supply of gas. Self-limited growth needn't be saturated, since the cycle may clear the residues that stop a reactant by itself. A window is where growth is self-limited, the metal's share of the deposit is within 9 at.% of the film's, the precursor doesn't go on depositing with its residues, and no foreign solid is named. One is named only if it's favoured at the end of every dose (in unlimited growth, of the precursor's), among the elements and the incomplete set of compounds, nearly all binary, that were calculated. The face also has to hold over one atom a nm² of each of its foreign elements, even if only in whole ligands, so a solid may be favoured within a window too. Of several, the one that gains most for each of its atoms is named, though another may be more stable. Where the cycles swing, and no solid passes that test in all of them, one that passes it in over half of them is named. All four functionals put every checked deposition from a halide, a carbonyl or RuO4 too far uphill, by about half of its enthalpy's mean size, so a lack of growth, or etching, may be false even where they agree.", "doubt": "As the precursor lands, a ligand already lets go of much of its hold on the metal, so its binding includes that, and its first barriers aren't those of the whole molecule. Whether a search finds such a form is partly chance, and can make similar precursors' binding differ by over 2 eV. The precursor's carbon has no sink in the model's main runs, so any that stays shuts the face, and limits the growth by assumption. A lack of deposition by the precursor alone, or a window's upper end, is therefore no sign that it's stable. In the other limit, if its carbon can also become graphite with no barrier, which may be too easy, the precursor alone first goes on depositing at 350 °C in rev-vdW-DF2. Only bare C atoms and chains become graphite, so any other fragments can jam the face, and delay that by over 100 K. Up to 400 °C the film is etched as ScCl3 in only some functionals (200 to 400 °C in RPBE), so that may be their error. At 200 °C that gas's vapour pressure is about 1e-9 Pa in rev-vdW-DF2, 1e-12 Pa in r²SCAN+rVV10, 1e-11 Pa in optB88-vdW and 1e4 Pa in RPBE. Near or below the simulated amounts of C*, DFT's layers rebuild the face or react, so their saturation is unsure, and a real face may go on reacting.", "rev-vdW-DF2": {"outcomes": {"50 °C": "no growth of Al3Sc, with solid ScCl3 favoured", "75 to 275 °C": "no growth of Al3Sc, with solid C favoured", "300 to 325 °C": "no growth of Al3Sc, with solid C favoured; the co-reactant by itself, from the clean face, goes on depositing its own metal", "350 to 375 °C": "growth, off the film's composition, with solid C favoured; the co-reactant by itself, from the clean face, goes on depositing its own metal", "400 to 550 °C": "the cycles deposit an excess of the co-reactant's metal, off the film's composition, with solid C favoured; the co-reactant by itself, from the clean face, goes on depositing its own metal", "575 to 650 °C": "the cycles deposit an excess of the co-reactant's metal, off the film's composition, with solid C favoured"}, "°C": [100, 150, 200, 250, 300, 350, 400], "Sc in a cycle": [0, 0, 0, 0, 0.051, 0.26, 0.57], "Al in a cycle": [0, 0, 0, 0.16, 0.15, 6.2, 38], "Sc from the precursor alone, with no sink for its carbon": [0, 0, 0, 0, 0, 0, 0], "Sc from the precursor alone, if its residues can form solids, and its carbon graphite, with no barrier": [0, 0, 0, 0, 0.022, 0.41, 2.9], "atoms from Al(CH3)2Cl alone, in one dose after a long exposure of the clean face": [0, 0, 0, 0, 0.82, 5.7, 29], "still_changing_in_the_last_cycle": "250 °C", "C left in broken ligands by its first dose": [6.8, 7.0, 12, 14, 14, 14, 14], "at_325_°C_where_the_cycles_give_no_growth": {"left_on_each_nm2": {"Al*": 5.6, "cyclo[CCCHCHCH]*": 1.8, "C2*": 0.88, "Sc(cyclo[CCHCHCHCH])*": 0.71}, "most_limiting_step": "Sc(cyclo[CCHCHCHCH])* → Sc* + cyclo[CCHCHCHCH]*, in the dose and purge of ScCp3. Its barrier on the bare face is 1.77 eV. Made ten times faster both ways, it raises the growth a few cycles later from 0.11 to 0.3, the most of 34 tried that pile up no residue. Over the last 20 of 200 more cycles the mean growth is 0.31 with that haste, and 0.11 without. It makes a bare adatom, which real growth may not need."}}, "r²SCAN+rVV10": {"outcomes": {"50 to 75 °C": "no growth of Al3Sc, with solid ScCl3 favoured", "100 to 125 °C": "no growth of Al3Sc, with solid C favoured", "150 °C": "no growth of Al3Sc, with solid Al4C3 favoured", "175 to 225 °C": "no growth of Al3Sc, with solid C favoured", "250 °C": "no growth of Al3Sc, with solid C favoured; the co-reactant by itself, from the clean face, goes on depositing its own metal", "275 to 400 °C": "the cycles deposit an excess of the co-reactant's metal, with solid C favoured; the co-reactant by itself, from the clean face, goes on depositing its own metal", "425 to 650 °C": "the cycles deposit an excess of the co-reactant's metal, off the film's composition, with solid C favoured; the co-reactant by itself, from the clean face, goes on depositing its own metal"}, "°C": [100, 150, 200, 250, 300, 350, 400], "Sc in a cycle": [0, 0, 0, 0, 0, 0.013, 0.13], "Al in a cycle": [0, 0, 0.043, 0.52, 2.3, 13, 150], "Sc from the precursor alone, with no sink for its carbon": [0, 0, 0, 0, 0, 0, 0], "Sc from the precursor alone, if its residues can form solids, and its carbon graphite, with no barrier": [0, 0, 0, 0, 0, 0.0075, 0.12], "atoms from Al(CH3)2Cl alone, in one dose after a long exposure of the clean face": [0, 0, 0, 0.43, 6.2, 15, 56], "still_changing_in_the_last_cycle": "200 °C", "C left in broken ligands by its first dose": [7.7, 7.9, 10, 13, 13, 13, 13], "at_250_°C_where_the_cycles_give_no_growth": {"left_on_each_nm2": {"Al*": 14, "Al(CH3)*": 1.6, "Sc(cyclo[CCHCHCHCH])(Cp)*": 1.3, "C*": 1.0}, "most_limiting_step": "Al(CH3)2Cl* → Al(CH3)2Cl(g), in the dose and purge of H2. Its barrier on the bare face is 1.50 eV. Made ten times faster both ways, it raises the growth a few cycles later from 1.3e-07 to 6.5e-05, the most of 62 tried that pile up no residue. Over the last 20 of 200 more cycles the mean growth is 4.9e-05 with that haste, and 1.3e-07 without."}}, "optB88-vdW": {"outcomes": {"50 to 75 °C": "no growth of Al3Sc, with solid ScCl3 favoured", "100 to 250 °C": "no growth of Al3Sc, with solid C favoured", "275 °C": "no growth of Al3Sc, with solid Sc2C3 favoured", "300 to 375 °C": "no growth of Al3Sc, with solid C favoured; the co-reactant by itself, from the clean face, goes on depositing its own metal", "400 to 450 °C": "the cycles deposit an excess of the co-reactant's metal, with solid C favoured; the co-reactant by itself, from the clean face, goes on depositing its own metal", "475 to 550 °C": "the cycles deposit an excess of the co-reactant's metal, off the film's composition, with solid C favoured; the co-reactant by itself, from the clean face, goes on depositing its own metal", "575 to 600 °C": "the cycles deposit an excess of the co-reactant's metal, off the film's composition, with solid C favoured", "625 to 650 °C": "the cycles deposit an excess of the co-reactant's metal, off the film's composition, with solid Al4C3 favoured"}, "°C": [100, 150, 200, 250, 300, 350, 400], "Sc in a cycle": [0, 0, 0, -0.018, 0, -0.0081, 0.017], "Al in a cycle": [0, 0, -0.0053, -0.054, 0.0098, -0.024, 5.7], "Sc from the precursor alone, with no sink for its carbon": [0, 0, 0, 0, 0, 0, 0], "Sc from the precursor alone, if its residues can form solids, and its carbon graphite, with no barrier": [0, 0, 0, 0, 0.045, 0.64, 4.2], "atoms from Al(CH3)2Cl alone, in one dose after a long exposure of the clean face": [0, 0, 0, -0.0057, 0.67, 6.6, 23], "still_changing_in_the_last_cycle": "275 °C", "C left in broken ligands by its first dose": [6.8, 7.1, 12, 14, 14, 14, 14], "at_375_°C_where_the_cycles_give_no_growth": {"left_on_each_nm2": {"Al*": 12, "C2*": 6.5, "C*": 0.73}, "most_limiting_step": "C2H2* → C2H2(g), in the dose and purge of H2. Its barrier on the bare face is 2.35 eV. Made ten times faster both ways, it raises the growth a few cycles later from -0.001 to 0.083, the most of 28 tried that pile up no residue. Over the last 20 of 200 more cycles the mean growth is 0.083 with that haste, and -0.001 without."}}, "RPBE": {"outcomes": {"50 to 75 °C": "no growth of Al3Sc, with solid ScCl3 favoured", "100 to 175 °C": "no growth of Al3Sc, with solid C favoured", "200 to 250 °C": "etching, with solid C favoured", "275 °C": "etching, with solid C favoured; a dose converts or removes nearly all of the main solid within reach, so the amounts may depend on that assumed depth", "300 to 425 °C": "etching, with solid C favoured; a dose converts or removes nearly all of the main solid within reach, so the amounts may depend on that assumed depth; the co-reactant by itself, from the clean face, goes on depositing its own metal", "450 to 650 °C": "etching; a dose converts or removes nearly all of the main solid within reach, so the amounts may depend on that assumed depth"}, "°C": [100, 150, 200, 250, 300, 350, 400], "Sc in a cycle": [-0.021, -0.021, -0.35, -2.1, -3.7, -3.8, -3.8], "Al in a cycle": [-0.065, -0.061, -1.1, -6.4, -11, -11, -11], "Sc from the precursor alone, with no sink for its carbon": [0, 0, 0, 0, 0, 0, 0], "Sc from the precursor alone, if its residues can form solids, and its carbon graphite, with no barrier": [0, 0, 0, 0, 0, 0, 0.018], "atoms from Al(CH3)2Cl alone, in one dose after a long exposure of the clean face": [-0.014, -0.015, 0, 0, 3.7, 5.8, 1.7], "still_changing_in_the_last_cycle": "75 to 150 and 250 °C", "where_the_film_loses_almost_only_Al,_which_can't_last": "50 °C", "where_the_layer_swings_from_cycle_to_cycle_so_that_the_last_ones'_mean_is_given": "300 °C", "C left in broken ligands by its first dose": [0, 0, 0, 0.0051, 0.014, 0.026, 0.041], "at_175_°C_where_the_cycles_give_no_growth": {"left_on_each_nm2": {"CHCHCHC*": 3.9, "Al(CH3)*": 0.22, "CH2*": 0.13, "cyclo[CCCHCHCH]*": 0.12}}}, "rev-vdW-DF2, if every adsorbate crowds every other": {"50 to 75 °C": "no growth of Al3Sc, with solid ScH2 favoured", "100 °C": "no growth of Al3Sc, with solid Sc4C3 favoured", "125 °C": "no growth of Al3Sc, with solid Sc2C3 favoured", "150 to 200 °C": "no growth of Al3Sc, with solid C favoured", "225 to 300 °C": "no growth of Al3Sc, with solid Sc2C3 favoured", "325 to 475 °C": "etching, with solid C favoured", "500 to 650 °C": "etching, with solid C favoured; a dose converts or removes nearly all of the main solid within reach, so the amounts may depend on that assumed depth"}, "rev-vdW-DF2, if a metal atom can join or leave the film with one halogen, as at a kink": {"50 °C": "no growth of Al3Sc, with solid ScCl3 favoured", "75 to 250 °C": "no growth of Al3Sc, with solid C favoured", "275 to 325 °C": "no growth of Al3Sc, with solid C favoured; the co-reactant by itself, from the clean face, goes on depositing its own metal", "350 to 375 °C": "growth, off the film's composition, with solid C favoured; the co-reactant by itself, from the clean face, goes on depositing its own metal", "400 to 550 °C": "the cycles deposit an excess of the co-reactant's metal, off the film's composition, with solid C favoured; the co-reactant by itself, from the clean face, goes on depositing its own metal", "575 to 650 °C": "the cycles deposit an excess of the co-reactant's metal, off the film's composition, with solid C favoured"}}, "one_simulated_cycle": {"about": "Cycle 45 of rev-vdW-DF2's simulation at 350 °C, on each nm². Only the largest amounts are given.", "doses": [{"dose": "ScCp3", "gases_given_off_less_taken_up": {"H2(g)": 1.1, "ScCp3(g)": -0.27, "AlCp(g)": 0.15, "C2H2(g)": 0.097}, "left_after_its_purge": {"Al*": 14, "C2*": 3.8, "cyclo[CCCHCHCH]*": 0.91, "Sc(cyclo[CCHCHCHCH])*": 0.47, "C*": 0.29, "Sc(cyclo[CCHCHCHCH])(Cp)*": 0.12}, "change_in_solids": {"Al(s)": -0.56, "Al3Sc(s)": 0.14}}, {"dose": "Al(CH3)2Cl", "gases_given_off_less_taken_up": {"Al(CH3)2Cl(g)": -100, "Al(CH3)Cl2(g)": 51, "Al(CH3)3(g)": 41, "CH3(g)": 20, "AlH(CH3)2(g)": 0.91, "AlCl(g)": 0.15, "[Al(CH3)2Cl]2(g)": -0.016}, "left_after_its_purge": {"Al*": 14, "Al(CH3)*": 6.7, "C2*": 4.3, "cyclo[CCCHCHCH]*": 0.7, "Sc(cyclo[CCHCHCHCH])*": 0.59, "CCHCHCC*": 0.13}, "change_in_solids": {"Al(s)": 1.8}}, {"dose": "H2", "gases_given_off_less_taken_up": {"Al(CH3)3(g)": 1.5, "AlCp(g)": 0.63, "H2(g)": 0.27, "CpH(g)": 0.24, "C2H4(g)": 0.22, "C2H2(g)": 0.14, "AlH(CH3)2(g)": 0.027}, "left_after_its_purge": {"Al*": 14, "C2*": 2.3, "C*": 1.2, "cyclo[CCCHCHCH]*": 0.98, "Sc(cyclo[CCHCHCHCH])*": 0.46}, "change_in_solids": {"Al(s)": 4.2, "Al3Sc(s)": 0.12}}]}, "simulated_window_up_to_400_°C": {"rev-vdW-DF2": "none", "r²SCAN+rVV10": "none", "optB88-vdW": "none", "RPBE": "none", "agreement": "No functional has one.", "rev-vdW-DF2, if every adsorbate crowds every other": "none", "rev-vdW-DF2, if a metal atom can join or leave the film with one halogen, as at a kink": "none"}}